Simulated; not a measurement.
{"formula": "La3GdO4Br4", "space_group": "P4mm", "property": "effective masses", "method": {"name": "r²SCAN without spin–orbit coupling or phonons, as the bare bands' conductivity masses, averaged over each edge's carriers at 300 K", "program": "The DFT code and BoltzTraP2 26.3.1"}, "notes": ["A carrier's mass is the harmonic mean over directions.", "The distance to the next band is the least at one k-point, among the states within 0.1 eV of the edge.", "Spin–orbit coupling on its heavy atoms can change the masses markedly.", "The moments are held in their order, which a real crystal may have lost at 300 K. Another order, even of nearly the same energy, can halve or double a heavy mass.", "Values are capped at 50 mₑ. A heavier mass is only rough, and the interpolation's noise can make it far too light.", "The remaining notes are on the crystal's structure and ground state.", "The gap in r²SCAN is typically 20 to 30% too narrow, by our tests.", "r²SCAN can choose the wrong magnetic order, or give one to a crystal that really has none."], "caution": "Some of these results are doubtful; see the notes after them.", "structure": {"cell": {"a": 4.063, "c": 15.961}, "sites": [["La", "1a", 0, 0, 0], ["La", "1a", 0, 0, 0.4912], ["La", "1b", 0.5, 0.5, 0.6459], ["Gd", "1b", 0.5, 0.5, 0.1456], ["O", "2c", 0.5, 0, 0.0772], ["O", "2c", 0.5, 0, 0.5691], ["Br", "1a", 0, 0, 0.2439], ["Br", "1a", 0, 0, 0.7467], ["Br", "1b", 0.5, 0.5, 0.3932], ["Br", "1b", 0.5, 0.5, 0.9015]], "relaxed_in": "r²SCAN", "starting_structure": "a calculated one from the Materials Project"}, "values": {"electron_mass_mₑ": "over 50", "electron_masses_by_direction_mₑ": {"in the ab plane": "over 50", "along c": "over 50"}, "electron_density_of_states_mass_mₑ": 28, "effective_density_of_conduction_states_at_300_K_per_cm3": 3.8e+21, "distance_to_the_next_conduction_band_of_its_spin_eV": 0.02, "hole_mass_mₑ": 3.1, "hole_masses_by_direction_mₑ": {"in the ab plane": 3.2, "along c": 2.9}, "hole_density_of_states_mass_mₑ": 6.0, "effective_density_of_valence_states_at_300_K_per_cm3": 3.7e+20, "distance_to_the_next_valence_band_of_its_spin_eV": 0.0}, "ground_state": {"method": "r²SCAN", "program": "dft", "energy_above_hull_meV_per_atom": 13, "magnetic_order": "antiferromagnetic"}, "notes_on_the_results": {"notes": ["Electrons: 210 mₑ in the ab plane and 46000 along c, with a harmonic mean of 320. Their density-of-states mass, with all bands and valleys, is 28.4 mₑ. At the edge's own wavevector, the next band of its spin lies 0.06 eV higher. Among the states within 0.1 eV of the edge, that vertical distance falls to about 0.02 eV.", "The conduction bottom is probably gadolinium's empty 4f level, as it chiefly was in 161 of the 162 similar crystals with such heavy electrons whose edges we analysed. The electrons' masses then depend strongly on where that level falls, and in one repeat a second code's was nearly three times as heavy.", "The magnetic cell is twice as large as the crystal's primitive cell. That folds the bands, so the next band can be the same one, brought from another wavevector."], "on_the_method": {"known_error": "We have no test on magnets or on bands as narrow as its electrons' and holes', whose masses depend strongly on the functional, and whose real carriers often hop as small polarons."}}, "run_times": {"this_property": ["r²SCAN single point with band energies, 7 runs (24 atoms, 100 k-points, spin-polarised): from 32 s (bands at 2 k-points) to 6.9 min (bands at 320 k-points) on 16 vCPUs, summing to 16 min.", "BoltzTraP2, band interpolation and Boltzmann transport (24 atoms, 38 bands, 396 irreducible k-points): 18 s on 4 vCPUs (Intel Xeon).", "Together these used 4.3 vCPU-hours."]}}